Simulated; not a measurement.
{"formula": "SrAg2F4", "space_group": "C2/m", "property": "Bader charges", "method": {"name": "r²SCAN, with Bader's analysis of the density", "program": "our DFT code", "known_error": "In our tests on over 100 crystals, our DFT code's and VASP's mean charges of an element differed by 0.01 e in the median, and by about 0.3 e at most, in perchlorates, where our DFT code's match a calculation with all the electrons."}, "notes": ["A Bader charge is not an oxidation state: in a salt it's usually smaller, and in an alloy it also counts how the atoms share the space.", "Our own script averages the atoms' charges, and gives any maximum of the density on a bond between two like atoms of a non-metal or metalloid to those atoms.", "The remaining notes are on the crystal's structure and ground state.", "r²SCAN puts Cu's and Ag's filled d levels too high, so such a compound's gap is typically 1 to 2 eV too narrow, and can close."], "caution": "The crystal's structure or ground state is in some doubt; see the notes after the results.", "values": {"mean_charges_e": {"Ag": 0.73, "Sr": 1.72, "F": -0.79}, "mean_basin_volumes_Å3": {"Ag": 21.6, "Sr": 17.6, "F": 16.4}}, "structure": {"cell": {"a": 10.454, "b": 3.83, "c": 6.611, "beta": 107.09}, "sites": [["Ag", "4i", 0.362, 0, 0.4155], ["Sr", "2a", 0, 0, 0], ["F", "4i", 0.1254, 0, 0.3717], ["F", "4i", 0.3874, 0, 0.0918]], "relaxed_in": "r²SCAN", "starting_structure": "a calculated one from the Alexandria database"}, "ground_state": {"method": "r²SCAN", "program": "our DFT code", "energy_above_hull_meV_per_atom": 126, "magnetic_order": "none"}, "notes_on_the_results": {"notes": ["The remaining notes are on the crystal's structure and ground state.", "Started from a learned potential's guess instead, DFT relaxes the crystal into another form, with space group P-3m1 and 15.88 Å³ per atom, which is 49 meV per atom lower, and which the energy above the hull doesn't count."]}, "run_times": {"this_property": ["Our DFT code, r²SCAN single point with Bader charges (7 atoms, 288 k-points): 13 s on 4 vCPUs (AMD EPYC)."]}}